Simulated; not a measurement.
{"series": "A metal's adatom takes a ligand from the terrace and desorbs (the metal and its face: Ti on Ti(0001); the element that it takes: Br; its other ligands, which are O atoms: 0; the atoms of that element on the cell's terrace: 4)", "what_changes": "the atoms of that element that it already has", "about": "These values are gathered from the members' own records, and the series may have further members that aren't given here. A pair of members is compared in the methods that have both. The methods disagree on it if two put it in opposite orders, each by more than any stated margin, and it's otherwise too close to tell if one is within that margin. Signs are counted likewise. A percentage is null where the mean size is within the margin. Agreement between methods doesn't show that they're right.", "quantities": [{"quantity": "the barrier to the ligand's uptake, from the lowest earlier minimum, in eV", "methods_and_checks": ["Plane-wave PAW DFT on slabs in the DFT code, with no zero-point terms. A learned potential proposed the structures, r²SCAN+rVV10 converged them, and any other method is a single point on those. This sort of step hasn't been checked against measurements. In a related check of 14 measured bonds of H, O, Cl and I atoms to metals, r²SCAN+rVV10 overbound by a mean 12% (28% in the four with a halogen), where RPBE erred by 5%. The methods' agreement is therefore also counted without them. Each member's path starts from just one arrangement. So a difference of several tenths of an eV, or as much as a barrier itself, may only reflect the side from which the ligand comes, or a missed path."], "members": [{"member": "1", "note": "Its own record lists a doubt. It counts from a form of the surface 0.19 eV below the prepared one. One of its adsorbed product's ligands still sits in a hollow of the terrace.", "r²SCAN+rVV10": 0.11, "rev-vdW-DF2": 0.06, "RPBE": 0.06}, {"member": "2", "note": "Its own record lists a doubt. It counts from a form of the surface 0.14 eV below the prepared one. One of its adsorbed product's ligands still sits in a hollow of the terrace.", "r²SCAN+rVV10": 0.2, "rev-vdW-DF2": 0.26, "RPBE": 0.27}, {"member": "3", "note": "Its own record lists a doubt. Its saddle is very loose, or another motion's. It counts from a form of the surface 0.33 eV below the prepared one. One of its adsorbed product's ligands still sits in a hollow of the terrace. ", "r²SCAN+rVV10": 0.39, "rev-vdW-DF2": 0.34, "RPBE": 0.33}], "agreement": {"margin": 0.03, "rev-vdW-DF2 against r²SCAN+rVV10": {"on_each_member's_sign": {"agree": 3, "disagree": 0}, "on_each_pair's_order": {"agree": 3, "disagree": 0}, "mean_difference": -0.0133, "mean_absolute_difference_as_percent_of_the_mean_size": 22.9, "mean_absolute_difference_in_changes_between_members_as_percent_of_their_mean_size": 39.3}, "RPBE against r²SCAN+rVV10": {"on_each_member's_sign": {"agree": 3, "disagree": 0}, "on_each_pair's_order": {"agree": 3, "disagree": 0}, "mean_difference": -0.0133, "mean_absolute_difference_as_percent_of_the_mean_size": 25.7, "mean_absolute_difference_in_changes_between_members_as_percent_of_their_mean_size": 46.4}}}, {"quantity": "the reaction energy of the ligand's uptake, to the lowest adsorbed product found, in eV", "methods_and_checks": ["Plane-wave PAW DFT on slabs in the DFT code, with no zero-point terms. A learned potential proposed the structures, r²SCAN+rVV10 converged them, and any other method is a single point on those. This sort of step hasn't been checked against measurements. In a related check of 14 measured bonds of H, O, Cl and I atoms to metals, r²SCAN+rVV10 overbound by a mean 12% (28% in the four with a halogen), where RPBE erred by 5%. The methods' agreement is therefore also counted without them."], "members": [{"member": "1", "note": "Its own record lists a doubt. It counts from a form of the surface 0.19 eV below the prepared one. One of its adsorbed product's ligands still sits in a hollow of the terrace.", "r²SCAN+rVV10": 0.02, "rev-vdW-DF2": -0.14, "RPBE": -0.1}, {"member": "2", "note": "Its own record lists a doubt. It counts from a form of the surface 0.14 eV below the prepared one. One of its adsorbed product's ligands still sits in a hollow of the terrace.", "r²SCAN+rVV10": 0.08, "rev-vdW-DF2": 0.15, "RPBE": 0.08}, {"member": "3", "note": "Its own record lists a doubt. It counts from a form of the surface 0.33 eV below the prepared one. One of its adsorbed product's ligands still sits in a hollow of the terrace.", "r²SCAN+rVV10": 0.29, "rev-vdW-DF2": 0.31, "RPBE": 0.31}], "agreement": {"margin": 0.03, "rev-vdW-DF2 against r²SCAN+rVV10": {"on_each_member's_sign": {"agree": 2, "disagree": 0, "too_close_to_tell": 1}, "on_each_pair's_order": {"agree": 3, "disagree": 0}, "mean_difference": -0.0233, "mean_absolute_difference_as_percent_of_the_mean_size": 64.1, "mean_absolute_difference_in_changes_between_members_as_percent_of_their_mean_size": 85.2}, "RPBE against r²SCAN+rVV10": {"on_each_member's_sign": {"agree": 2, "disagree": 0, "too_close_to_tell": 1}, "on_each_pair's_order": {"agree": 3, "disagree": 0}, "mean_difference": -0.0333, "mean_absolute_difference_as_percent_of_the_mean_size": 35.9, "mean_absolute_difference_in_changes_between_members_as_percent_of_their_mean_size": 51.9}}}, {"quantity": "the desorption energy of the lowest adsorbed product found, in eV", "methods_and_checks": ["Plane-wave PAW DFT on slabs in the DFT code, with no zero-point terms. A learned potential proposed the structures, r²SCAN+rVV10 converged them, and any other method is a single point on those. This sort of step hasn't been checked against measurements. In a related check of 14 measured bonds of H, O, Cl and I atoms to metals, r²SCAN+rVV10 overbound by a mean 12% (28% in the four with a halogen), where RPBE erred by 5%. The methods' agreement is therefore also counted without them."], "members": [{"member": "1", "note": "Its own record lists a doubt. One of its adsorbed product's ligands still sits in a hollow of the terrace.", "r²SCAN+rVV10": 4.92, "rev-vdW-DF2": 5.41, "RPBE": 3.85}, {"member": "2", "note": "Its own record lists a doubt. One of its adsorbed product's ligands still sits in a hollow of the terrace.", "r²SCAN+rVV10": 5.23, "rev-vdW-DF2": 5.41, "RPBE": 3.51}, {"member": "3", "note": "Its own record lists a doubt. One of its adsorbed product's ligands still sits in a hollow of the terrace.", "r²SCAN+rVV10": 5.82, "rev-vdW-DF2": 5.73, "RPBE": 3.48}], "agreement": {"margin": 0.03, "rev-vdW-DF2 against r²SCAN+rVV10": {"on_each_member's_sign": {"agree": 3, "disagree": 0}, "on_each_pair's_order": {"agree": 2, "disagree": 0, "too_close_to_tell": 1}, "mean_difference": 0.193, "mean_absolute_difference_as_percent_of_the_mean_size": 4.8, "mean_absolute_difference_in_changes_between_members_as_percent_of_their_mean_size": 64.4}, "RPBE against r²SCAN+rVV10": {"on_each_member's_sign": {"agree": 3, "disagree": 0}, "on_each_pair's_order": {"agree": 0, "disagree": 2, "too_close_to_tell": 1}, "mean_difference": -1.71, "mean_absolute_difference_as_percent_of_the_mean_size": 32.1, "mean_absolute_difference_in_changes_between_members_as_percent_of_their_mean_size": 141.1}}}, {"quantity": "the reaction energy, to the product in the gas, in eV", "methods_and_checks": ["Plane-wave PAW DFT on slabs in the DFT code, with no zero-point terms. A learned potential proposed the structures, r²SCAN+rVV10 converged them, and any other method is a single point on those. This sort of step hasn't been checked against measurements. In a related check of 14 measured bonds of H, O, Cl and I atoms to metals, r²SCAN+rVV10 overbound by a mean 12% (28% in the four with a halogen), where RPBE erred by 5%. The methods' agreement is therefore also counted without them."], "members": [{"member": "1", "note": "Its own record lists a doubt. It counts from a form of the surface 0.19 eV below the prepared one. One of its adsorbed product's ligands still sits in a hollow of the terrace.", "r²SCAN+rVV10": 4.93, "rev-vdW-DF2": 5.27, "RPBE": 3.75}, {"member": "2", "note": "Its own record lists a doubt. It counts from a form of the surface 0.14 eV below the prepared one. One of its adsorbed product's ligands still sits in a hollow of the terrace.", "r²SCAN+rVV10": 5.31, "rev-vdW-DF2": 5.56, "RPBE": 3.58}, {"member": "3", "note": "Its own record lists a doubt. It counts from a form of the surface 0.33 eV below the prepared one. One of its adsorbed product's ligands still sits in a hollow of the terrace.", "r²SCAN+rVV10": 6.12, "rev-vdW-DF2": 6.05, "RPBE": 3.8}], "agreement": {"margin": 0.03, "rev-vdW-DF2 against r²SCAN+rVV10": {"on_each_member's_sign": {"agree": 3, "disagree": 0}, "on_each_pair's_order": {"agree": 3, "disagree": 0}, "mean_difference": 0.173, "mean_absolute_difference_as_percent_of_the_mean_size": 4.0, "mean_absolute_difference_in_changes_between_members_as_percent_of_their_mean_size": 34.5}, "RPBE against r²SCAN+rVV10": {"on_each_member's_sign": {"agree": 3, "disagree": 0}, "on_each_pair's_order": {"agree": 2, "disagree": 1}, "mean_difference": -1.74, "mean_absolute_difference_as_percent_of_the_mean_size": 32.0, "mean_absolute_difference_in_changes_between_members_as_percent_of_their_mean_size": 95.8}}}]}